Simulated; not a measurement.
{"formula": "Li2ScPaS4", "space_group": "P2/m", "property": "magnetic ground state among collinear orders", "method": {"name": "r²SCAN", "program": "dft", "known_error": "On compounds of Ce, Yb and the actinides in our tests, it told rightly whether a magnet has a net moment or is an antiferromagnet in 29 of 41, and gave moments to 30 of 43 that have no magnetic order. Its competing phases and elements may have used any of our builds. Put on one zero, their energies agreed within 0.13 meV per atom in nine of ten, but about one magnetic run in fifty ended in another state."}, "notes": ["The moments are spins alone, and a site's is that within a sphere whose radius is about 0.4 of its atom's shortest bond.", "The values with spin–orbit coupling rest on a further run, with no atom moved and the spins started along c. All the others leave it out.", "Few compounds of Pa have been made, so a missing competing phase is likelier than usual.", "A partly filled 5f shell has several states in r²SCAN, and a calculation can end in one that is up to 0.1 eV per atom above the lowest, with another gap and another ranking of the magnetic orders.", "The moments on protactinium are the spins alone, without the orbital moment, which opposes the spin and is usually as large or larger. The real moments on protactinium, and their order, may be quite different, or they may vanish.", "r²SCAN puts the filled 5f levels of protactinium too high and the empty ones too low, which can close a gap.", "r²SCAN can give a metal moments that are too large, or that the real one lacks, and can choose the wrong order."], "caution": "Some of these results are doubtful; see the notes after them.", "structure": {"cell": {"a": 6.611, "b": 3.747, "c": 6.601, "beta": 108.99}, "sites": [["Li", "1a", 0, 0, 0], ["Li", "1e", 0.5, 0.5, 0], ["Sc", "1f", 0, 0.5, 0.5], ["Pa", "1g", 0.5, 0, 0.5], ["S", "2m", 0.2386, 0, 0.7438], ["S", "2n", 0.233, 0.5, 0.2426]], "relaxed_in": "r²SCAN", "starting_structure": "a calculated one from the Alexandria database"}, "values": {"magnetic_order": "antiferromagnetic", "kind_of_order_is_decided_in_this_method": true, "net_moment_μB_per_formula_unit": 0.0, "site_moments_μB": {"Sc": [0.21, -0.21], "Pa": [0.98, -0.98]}, "with_spin_orbit": {"sizes_of_spin_moments_μB": {"Sc": 0.21, "Pa": 0.91}}, "without_it_on_the_same_k_points": {"sizes_of_spin_moments_μB": {"Sc": 0.21, "Pa": 0.98}}, "list_of_orders": [{"order": "the ground state's order (spins opposed in none of the Pa–Pa pairs at 3.75 Å and half at 6.61 Å)", "energy_meV_per_magnetic_atom": -15.2}, {"order": "spins opposed in none of the Pa–Pa pairs at 3.75 Å and 1/4 at 6.61 Å", "energy_meV_per_magnetic_atom": -7.0}, {"order": "parallel spins", "energy_meV_per_magnetic_atom": 0}, {"order": "spins opposed in none of the Pa–Pa pairs at 3.75 Å and all at 6.61 Å", "energy_meV_per_magnetic_atom": 39}, {"order": "spins opposed in all of the Pa–Pa pairs at 3.75 Å and half at 6.61 Å", "energy_meV_per_magnetic_atom": 152}]}, "ground_state": {"method": "r²SCAN", "program": "dft", "energy_above_hull_meV_per_atom": 53}, "notes_on_the_results": {"notes": ["By their coarse meshes of k-points, the list's energies can be several meV off.", "Spins are parallel out to 3.75 Å, and opposed in half of the Pa–Pa pairs at 6.61 Å and in none at 7.49 Å. The spins form alternating (001) layers, 6.2 Å apart.", "This is the lowest state found from 12 collinear starts. The list's distances and energies, per Pa, are from rougher runs with fewer k-points, on the structure relaxed from parallel spins. With the full k-points, and relaxed only where that promised a gain, this state lies 16.1 meV per Pa below parallel spins. Relaxing this order promised next to no gain, so its structure is the one to which the parallel start relaxed. The list leaves out further states, from +28 up."]}}